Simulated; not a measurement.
{"film": "ZrAl3", "face": "D0₂₃-ZrAl₃(110)", "precursor": "Zr(CH3)2Cp2", "co_reactants": ["Al(CH3)2Cl", "H2"], "abbreviations": {"CpH": "cyclopentadiene, C5H6", "Cp": "cyclopentadienyl, C5H5"}, "about": "A calculated cycle of thermal atomic layer deposition (ALD), in growth on one face of the film itself, so it says nothing of nucleation on another material. Its values are calculated, and use a measurement only where they say so. The precursor and the process may never have been tried, and volatility wasn't calculated. * marks an adsorbed species, (g) a gas and (s) a solid. Formulas show which atoms are joined, and no multiple bonds.", "caveat": "In rev-vdW-DF2's tests of this slab with Cl, CO and an adatom, a finer k-mesh than the energies' moved an energy of adsorption by up to 0.03 eV (1.9%), a wider cell (where the site was the same) by 0.01 eV (0.7%), and more held layers by 0.05 eV (3.6%), where the percentages are of those energies' mean size. The film is taken to be this form of the crystal, though it may grow in another, or be amorphous.", "series": ["Thermal ALD on D0₂₃-ZrAl₃(110) with Al(CH3)2Cl and then H2, in which the metal's precursor changes", "Thermal ALD on D0₂₃-ZrAl₃(110) from Zr(CH3)2Cp2, in which the co-reactant changes", "Thermal ALD from Zr(CH3)2Cp2 and Al(CH3)2Cl and then H2, in which the film or its face changes"], "conditions": "Zr(CH3)2Cp2 at 10 Pa for 2 s, then Al(CH3)2Cl at 100 Pa for 10 s, then H2 at 100 Pa for 10 s, each followed by 5 s in vacuum. Single Al(CH3)2Cl units are in equilibrium with larger molecules, which are taken to land as such units with no barrier.", "method": {"slab": "The slab was cut from the crystal at rev-vdW-DF2's lattice (a = 4.007, c = 17.296 Å), and is 8.6 Å thick, with its lowest 57% of atoms held and Al outermost. In rev-vdW-DF2 it had the lowest surface energy of 26 endings of 5 low-index faces that aren't polar, each in its smallest cell, at chemical potentials midway between those of the film's equilibria with its two neighbouring solids.", "dft": "Plane-wave PAW DFT in our DFT code. Each adsorbed fragment and each step was calculated alone on a slab about 11 to 14 Å wide. Learned potentials proposed poses and paths, and rev-vdW-DF2 gave the structures and the adsorbates' harmonic vibrations. r²SCAN+rVV10, optB88-vdW and RPBE are single points on those. optB88-vdW is close kin to rev-vdW-DF2, so their agreement shows little. RPBE has no dispersion, and can leave a molecule unbound on those structures, which acts as a false barrier to its landing, so its kinetics means little for bulky precursors.", "network": "The steps were listed by rule: the loss of each ligand, the scissions of small fragments, chosen transfers of H and of ligands, and the ways to volatile products. A step outside that list may be faster. A metal complex or silane that any of our cycles doses is taken only in the pose in which it lands, even where a step makes it on the face. Some have a form that is lower by 0.2 to about 2 eV, so such a step can be far too slow. A larger ligand breaks down only by the one or two routes that a rough search with the learned potential PET-MAD found easiest, and takes H in one order. That choice matters: for one Ru precursor, adding other cycles' carbon fragments cut the growth 7 to 600 times, and the precursor's own deposition thousands of times. The co-reactant by itself runs on all this cycle's steps, which depend on the precursor's ligands, so its own deposit, and whether growth counts as self-limited, can differ greatly between cycles on one face.", "rates": "Harmonic transition-state theory, on the adsorbates' own modes less a saddle's lowest, with those under 50 cm⁻¹ raised to that, and ideal gases with their full entropy. There's no tunnelling, and equivalent paths count once. Diffusion and a molecule's landing in its adsorbed state are assumed to have no barrier. An atom joins or leaves a solid, with no barrier, as a bare adatom. On a flat face a lone one usually lies well above the solid, so the last ligand may leave more easily at a real step or island. A metal atom can also do so with one of the face's O, as at a kink, and in a further run with one halogen. Either can give etching, which may or may not be real. Where DFT's layers of a compound film's own elements, or of Al or Zn, gather into islands, atoms also pass straight between those and the solids, which can speed etching as well as growth, though a step's values are a lone adatom's. Other atoms first have to leave theirs.", "simulation": "Our own mean-field rate equations, with 15 sites a nm² and nothing fitted to measurements, ran from the clean face for up to 100 cycles. Residues can go on building up for thousands, so even a growth that isn't marked as still changing may later fall, or stop. By-products never return, one with a metal, Si or B but no C or H leaves no faster than its vapour pressure in that functional allows (where it isn't also a reactant, and the calculated solids and 100 Pa of O2 can make it up; RPBE's is often many powers of ten above the others', and can give false etching), and the face keeps its structure. In a cycle, residues stay on top and block the face, and a solid that their chemical potentials favour is only noted. The precursor was also run by itself, on the steps that all its cycles on this face share, and once more with its metal's carbides, nitrides, oxides and phosphides free to grow and one atomic layer of the film within reach. Any carbon of its own can also become graphite, with no barrier, in a third such run, and in no other. In those three its own O, and its N except on a nitride, are crowded as its other fragments are. No other solid has a surface of its own, so the model can miss the growth of an oxide that ends a real window. The cycles ended sooner only where they repeated exactly, or were very slow to integrate. Any others are marked as still changing if their deposit varied by over 5% plus 0.005 atoms a nm² in the last 30, unless they swing. A swing's mean can depend on the time steps. The metal and each calculated compound of the film's two elements can grow, with no barrier to nucleation or to mixing, though a bare metal atom reaches a compound only through its pure solid, and one atomic layer of the earlier film can react in each cycle, or in the whole of a reactant's run by itself. Many windows rest on that depth. Bare foreign adatoms that are under 1e-20 a site name no solid, unless the face also holds islands of them, or bare carbon chains.", "crowding": "A fragment's binding weakens as in DFT's layers of it, or of one with the same two or more atoms other than H, and steeply beyond the densest, which a small cell can make too sharp for a large ligand. Any other, and NH3, is raised by the layer's spreading pressure times its van der Waals footprint, and if it's volatile by at most its binding. Any attraction in DFT's layers is left out, unless single atoms gather into islands. A gas with a calculated vapour pressure counts as volatile above 1e-4 Pa, a sharp switch that can itself start or stop the growth. Only this cycle's own layers lend their curves, so another cycle on this face may crowd the same fragment differently. A molecule that may lie on top of the layer takes almost no room, so one that evaporates slowly can pile up past a layer. A metal complex's saddle is raised as its reactants are, and any other by the mean of its two sides. There are no hydrogen bonds between unlike species, so NH3 and H2O are hindered too much. In 5678 of our rev-vdW-DF2 calculations of a fragment or a saddle in a layer of another, made after this rule was chosen, the mean rise was 0.52 eV, and 0.80 eV by this rule, whose mean error was 0.50 eV (77% of the rises' mean size). 40% of those layers were of O, CO, Cl or F, and 75% on pure metals. A full layer can jam, since a step's products need their whole size in it, which can give a false lack of growth. Growth can be very sensitive to those sizes: making one residue 7% smaller cut one cycle's a hundredfold, and giving fragments that differ only in H their own sizes, in place of one, moved some onsets by over 200 K, in several functionals alike. The model also assumes that H crowds only H, that bare metal atoms crowd only each other, that a co-reactant's own O, N, halogen, Si, B, Al or Zn species crowd only each other (but for O beside a halide or oxide precursor), and that all the rest crowd each other. In DFT's layers those groups do crowd each other. The assumption stands in for a real layer's defects and for reactions on top of it, so the groups' amounts can add up to more than a real face holds. One further run has a single group. Where a layer was calculated in two cells, and its lone fragment binds more strongly in the wider one than in the narrower, that gain is left out, as is any smaller repulsion."}, "checks_against_measurements": ["This model missed our pass mark against published processes (70% of each outcome right, and temperatures within 50 K, better than guessing their median and 75% in order). So did an earlier version, whose cases guided its changes. It ran at its own doses, on flat faces, and is fitted to no case, but wasn't built blind to any. Growth counted, self-limited or not, at any temperature that the paper tried, unless one foreign solid stayed favoured. The figures are rev-vdW-DF2's. Its new cases are too few for a pass. Of 6 processes that grew the metal, it grew it in 3, but all of those are just old cases with one more dose. In 6 that grew an oxide or a nitride, it grew no metal, but nothing else either. For 7 precursors, its temperatures of decomposition were a mean 219 K from the published ones (42% of the absolute temperature; +162 K with its sign), or 120 K (23%; +40 K) if their carbon can become graphite, against 85 K for guessing their median. Many of the published ones are only upper bounds, and one is disputed. On the old cases, which are no test of the changes, it grew the metal in 19 of the 24 that did (RPBE in 4, and rev-vdW-DF2 in 2 if every adsorbate crowds every other), and wrongly in 3 of the 11 that didn't. It was off by 78 K (16%; +58 K) in 18 lowest reported temperatures of growth, against 47 K for guessing, and by 267 K (50%; +255 K) in 8 of decomposition, or 126 K (24%; +37 K) with graphite, against 86 K. Temperatures outside 50 to 650 °C count as those ends, and without graphite 9 of the 15 precursors didn't decompose below 650 °C. Most of the processes that grew the metal burn the ligands of Ru, Rh or Ir, and none confirms the model's growth from a chloride, or of a silicide or an aluminide.", "The model also missed our pass mark on published processes for Co, Cu, Ni, Pt, W and four nitrides, with no silicide or aluminide among them. They were listed beforehand, but the model was then changed after runs on closely related cycles, and a few weren't calculated. In rev-vdW-DF2 it grew the metal in 13 of 15 that did (7 if every adsorbate crowds every other, and 4 in RPBE), though two of those were only a Cu precursor's own decomposition. The count stayed at 13 until more of nitrogen's steps were added, which made it 14, but that came after these results had been seen, so the gain is no test. It grew the metal in just 2 of 12 more that had been set aside as poorer tests. It grew a conducting nitride in 2 of 10 that did, and only from 450 °C. Of 28 that gave an oxide, another nitride or nothing, it wrongly grew the conductor in 11 (4 with that crowding), and nothing in 14. With O₂ or O₃ as the only co-reactant, all 12 processes of Co, Cu, Ni and W really gave oxides, but it gave the metal in 7. It was off by a mean 122 K (23% of the absolute temperature; +89 K with its sign) in 11 lowest reported temperatures of growth, most of all on the nitrides, against 79 K for guessing their median. In 11 temperatures of decomposition, many only bounds and none on Cu or Ni, it was off by 264 K (51%; +264 K), or 135 K (26%; +84 K) with graphite, against 66 K. Those figures count as 650 °C the 2 that didn't grow below that, and the 7 that didn't decompose (1 with graphite).", "Against the tabulated enthalpies of 26 whole reactions of 12 precursors (halides, carbonyls and RuO₄), for each molecule of precursor, the mean absolute error was 1.57 eV (47% of the mean size) in rev-vdW-DF2, 1.59 (47%) in r²SCAN+rVV10, 1.94 (57%) in optB88-vdW and 1.76 (52%) in RPBE. Every one was too far uphill in every method, so the methods' spread doesn't show this error. VASP repeated three of them in all but RPBE, and was a further 0.05 to 0.36 eV uphill (2% to 13% of the error). In rev-vdW-DF2, 93 differences between them of over 0.3 eV (5.1 on average) were 15% off, and 95% had the right sign. So rev-vdW-DF2 missed our pass mark (0.5 eV and 15%). For 3 that burn two precursors' ligands, the mean absolute error was 5.53 eV (8.9% of the mean size) in rev-vdW-DF2, 4.46 (7.1%) in r²SCAN+rVV10, 5.67 (9.1%) in optB88-vdW and 4.88 (7.8%) in RPBE. So rev-vdW-DF2 missed our pass mark (the same).", "Against 15 barriers of small molecules on Ru, Rh, Ir and NiAl, derived from measurements (three are those of functionals that match molecular beams, one of them RPBE), the mean absolute error was 0.41 eV (46% of the mean size) in rev-vdW-DF2, 0.50 (55%) in r²SCAN+rVV10, 0.35 (39%) in optB88-vdW and 0.16 (18%) in RPBE. On average rev-vdW-DF2 put the 7 from the gas 0.56 eV (77%) too low, the 5 splittings on the surface 0.29 eV (31%) too low and the 3 recombinations 0.28 eV (22%) too high. In rev-vdW-DF2, 29 differences between them of over 0.2 eV (0.87 on average) were 58% off, and 86% had the right sign. So rev-vdW-DF2 missed our pass mark (0.2 eV and 25%, with differences under 50% off and 85% right in sign). RPBE met it. Trends between faces are barely tested. No measured case had a halogen, a precursor or a large ligand, or was on Mo or a silicide.", "Against 9 binding energies of H, O and small molecules on Ru, Rh and Ir, derived from measurements, the mean absolute error was 0.33 eV (29% of the mean size) in rev-vdW-DF2, 0.49 (43%) in r²SCAN+rVV10, 0.33 (29%) in optB88-vdW and 0.29 (25%) in RPBE. In rev-vdW-DF2, all of them were too strong. RPBE's error is mostly that of NH₃ and two alkanes, which it binds too weakly or not at all. In rev-vdW-DF2, 7 differences between them of over 0.2 eV (0.61 on average) were 25% off, and 100% had the right sign. So rev-vdW-DF2 missed our pass mark (0.2 eV and 25%, with differences under 50% off and 85% right in sign). Trends between faces are barely tested. No measured case had a halogen, a precursor or a large ligand, or was on Mo or a compound."], "this_network": {"fragments": 83, "steps": {"with a saddle": 116, "with no saddle on their lowest proposed path": 3, "with an estimated top": 4, "dropped, since a fragment of theirs falls apart by itself": 1}, "layers": 13}, "how_steps_are_given": "Each functional's list is the reaction energy and the barrier (electronic, in eV), and log10 of the rate constant per second at 200, 300 and 400 °C. All are for the bare face, and count from reactants that lie apart, so crowding changes them. A rate is the constant times each reactant's coverage, and a landing's is for one site at its dose's pressure. The bonds and the prefactor are rev-vdW-DF2's, and the prefactor goes with the electronic barrier at 300 °C. The lists of fastest steps rank only scissions, chosen transfers and desorption, and not additions or most other reverse steps, which may be faster.", "cycle": {"simulation": "rev-vdW-DF2's at 400 °C", "outcome": "etching, with solid ZrC favoured", "route": "A closed route for one unit of film, which doesn't run at any useful rate. It's pieced together from the commonest steps in any of that simulation's cycles, with a preference for taking up a co-reactant and for ordinary by-products. On balance this route takes up no H2. It builds more of a large ligand than it takes up, by running that ligand's breakdown backwards. That is unlikely to be real, as the listed steps can make few other large molecules.", "net": {"reaction": "Zr(CH3)2Cp2(g) + 99/16 [Al(CH3)2Cl]2(g) → ZrAl3(s) + 21/4 Al(CH3)2Cp(g) + 33/8 AlCl3(g) + 65/4 H2(g)", "electronic energy, and free energy at 200, 300 and 400 °C with each gas at 1 bar, in eV": {"rev-vdW-DF2": [17.88, 4.79, 2.67, 0.54], "r²SCAN+rVV10": [20.35, 7.27, 5.15, 3.02], "optB88-vdW": [18.82, 5.74, 3.62, 1.49], "RPBE": [17.26, 4.18, 2.06, -0.07]}, "agreement": "The functionals agree on the sign at 300 °C, where they differ by up to 3.09 eV, or 92% of its mean size."}, "doses": [{"dose": "Zr(CH3)2Cp2", "sum": "Zr(CH3)2Cp2(g) → Zr(Cp)* + 7/5 cyclo[CCCHCHCH]* + 17/5 H2(g)", "steps": [{"step": "Zr(CH3)2Cp2(g) → Zr(CH3)2Cp2*", "rev-vdW-DF2": [-0.76, 0.0, 3.7, 3.7, 3.6], "r²SCAN+rVV10": [-0.85, 0.0, 3.7, 3.7, 3.6], "optB88-vdW": [-0.83, 0.0, 3.7, 3.7, 3.6], "RPBE": [0.2, 0.2, -4.5, -3.9, -3.4]}, {"step": "Zr(CH3)2Cp2* → Zr(CH3)Cp2* + CH3*", "rev-vdW-DF2": [-0.8, 0.63, 7.1, 8.2, 9.0], "r²SCAN+rVV10": [-0.68, 0.6, 7.4, 8.5, 9.2], "optB88-vdW": [-0.77, 0.6, 7.4, 8.5, 9.2], "RPBE": [-0.49, 0.52, 8.3, 9.2, 9.8], "bonds_at_the_saddle": "Zr–C 3.63 Å", "log10_prefactor": 13.7}, {"step": "Zr(CH3)Cp2* → ZrCp2* + CH3*", "rev-vdW-DF2": [-0.02, 0.48, 7.8, 8.7, 9.3], "r²SCAN+rVV10": [-0.01, 0.54, 7.2, 8.2, 8.9], "optB88-vdW": [0.05, 0.45, 8.1, 9.0, 9.5], "RPBE": [0.08, 0.44, 8.3, 9.1, 9.6], "bonds_at_the_saddle": "Zr–C 3.12 Å", "log10_prefactor": 12.9}, {"step": "ZrCp2* → Zr(Cp)* + (Cp)*", "rev-vdW-DF2": [-0.43, 0.32, 9.6, 10.2, 10.7], "r²SCAN+rVV10": [-0.42, 0.37, 9.1, 9.8, 10.3], "optB88-vdW": [-0.47, 0.26, 10.3, 10.8, 11.1], "RPBE": [-0.78, 0.04, 12.6, 12.7, 12.7], "bonds_at_the_saddle": "Zr–C 4.22 Å", "log10_prefactor": 13.0}, {"step": "(Cp)* → cyclo[CCHCHCHCH]* + H*", "rev-vdW-DF2": [0.28, 1.22, 1.5, 3.5, 4.9], "r²SCAN+rVV10": [0.3, 1.29, 0.8, 2.9, 4.4], "optB88-vdW": [0.25, 1.32, 0.5, 2.7, 4.2], "RPBE": [0.3, 1.41, -0.5, 1.8, 3.4], "bonds_at_the_saddle": "C–H 1.67 Å", "log10_prefactor": 14.2}, {"step": "cyclo[CCHCHCHCH]* → cyclo[CCCHCHCH]* + H*", "rev-vdW-DF2": [-0.02, 0.97, 3.9, 5.4, 6.5], "r²SCAN+rVV10": [-0.03, 0.94, 4.2, 5.6, 6.7], "optB88-vdW": [0.04, 1.06, 2.9, 4.6, 5.8], "RPBE": [0.32, 1.26, 0.8, 2.8, 4.3], "bonds_at_the_saddle": "C–H 1.59 Å", "log10_prefactor": 14.0}, {"step": "CH3* → CH2* + H*", "times": "2", "rev-vdW-DF2": [-0.19, 1.27, -0.1, 2.0, 3.5], "r²SCAN+rVV10": [-0.21, 1.28, -0.2, 1.9, 3.4], "optB88-vdW": [-0.19, 1.35, -0.9, 1.3, 2.9], "RPBE": [-0.04, 1.44, -1.8, 0.6, 2.3], "bonds_at_the_saddle": "C–H 1.62 Å", "log10_prefactor": 13.2}, {"step": "CH2* → CH* + H*", "times": "2", "rev-vdW-DF2": [0.4, 1.18, 2.0, 3.9, 5.3], "r²SCAN+rVV10": [0.32, 1.28, 0.9, 3.1, 4.6], "optB88-vdW": [0.4, 1.22, 1.6, 3.6, 5.0], "RPBE": [0.58, 1.36, 0.1, 2.4, 4.0], "bonds_at_the_saddle": "C–H 1.75 Å", "log10_prefactor": 14.3}, {"step": "2 CH* → C2H2*", "times": "4/5", "rev-vdW-DF2": [-0.13, 0.97, 2.0, 3.8, 5.0], "r²SCAN+rVV10": [-0.02, 1.27, -1.2, 1.1, 2.8], "optB88-vdW": [-0.02, 1.03, 1.3, 3.3, 4.6], "RPBE": [-0.18, 0.96, 2.1, 3.9, 5.1], "bonds_at_the_saddle": "C–C 2.19 Å", "log10_prefactor": 12.3}, {"step": "C2H2* → CHC* + H*", "times": "4/5", "rev-vdW-DF2": [0.8, 1.63, -2.1, 0.7, 2.7], "r²SCAN+rVV10": [0.99, 1.89, -4.8, -1.6, 0.7], "optB88-vdW": [0.78, 1.61, -1.8, 0.9, 2.8], "RPBE": [0.84, 1.67, -2.4, 0.4, 2.4], "bonds_at_the_saddle": "C–H 1.92 Å", "log10_prefactor": 15.1}, {"step": "CHC* + CH* → CHCHC*", "times": "2/5", "rev-vdW-DF2": [-0.54, 0.82, 3.9, 5.4, 6.5], "r²SCAN+rVV10": [-0.48, 0.86, 3.4, 5.1, 6.2], "optB88-vdW": [-0.48, 0.84, 3.6, 5.2, 6.3], "RPBE": [-0.64, 0.81, 3.9, 5.5, 6.5], "bonds_at_the_saddle": "C–C 2.09 Å", "log10_prefactor": 12.6}, {"step": "CHCHC* + CHC* → CCHCHCHC*", "times": "2/5", "rev-vdW-DF2": [-0.3, 0.87, 3.7, 5.3, 6.4], "r²SCAN+rVV10": [-0.37, 0.97, 2.6, 4.4, 5.7], "optB88-vdW": [-0.36, 0.88, 3.5, 5.2, 6.3], "RPBE": [-0.44, 0.95, 2.8, 4.6, 5.8], "bonds_at_the_saddle": "C–C 2.12 Å", "log10_prefactor": 12.9}, {"step": "CCHCHCHC* → cyclo[CCCHCHCH]*", "times": "2/5", "rev-vdW-DF2": [-0.64, 0.34, 9.3, 10.0, 10.4], "r²SCAN+rVV10": [-0.59, 0.44, 8.2, 9.1, 9.6], "optB88-vdW": [-0.51, 0.4, 8.7, 9.4, 10.0], "RPBE": [-0.65, 0.3, 9.8, 10.3, 10.7], "bonds_at_the_saddle": "C–C 2.25 Å", "log10_prefactor": 13.0}, {"step": "2 H* → H2*", "times": "17/5", "note": "Its top is the highest of several saddles.", "rev-vdW-DF2": [0.5, 1.0, 2.9, 4.7, 6.0], "r²SCAN+rVV10": [0.6, 1.1, 1.8, 3.8, 5.2], "optB88-vdW": [0.48, 1.07, 2.1, 4.1, 5.5], "RPBE": [0.38, 1.03, 2.6, 4.5, 5.8], "bonds_at_the_saddle": "H–H 1.08 Å", "log10_prefactor": 13.5}, {"step": "H2* → H2(g)", "times": "17/5", "rev-vdW-DF2": [0.06, 0.06, 11.4, 11.4, 11.3], "r²SCAN+rVV10": [0.05, 0.05, 11.5, 11.4, 11.4], "optB88-vdW": [0.07, 0.07, 11.3, 11.3, 11.2], "RPBE": [-0.01, 0.0, 12.1, 11.9, 11.8], "log10_prefactor": 11.9}]}, {"dose": "Al(CH3)2Cl", "sum": "Zr(Cp)* + 99/16 [Al(CH3)2Cl]2(g) + 7/5 cyclo[CCCHCHCH]* → ZrAl3(s) + 21/4 Al(CH3)2Cp(g) + 33/8 AlCl3(g) + 257/20 H2(g)", "steps": [{"step": "Zr(Cp)* → Zr(cyclo[CCHCHCHCH])* + H*", "rev-vdW-DF2": [0.56, 1.76, -4.6, -1.7, 0.4], "r²SCAN+rVV10": [0.59, 1.84, -5.6, -2.5, -0.3], "optB88-vdW": [0.58, 1.83, -5.4, -2.3, -0.1], "RPBE": [0.76, 1.98, -7.0, -3.6, -1.2], "bonds_at_the_saddle": "C–H 1.61 Å", "log10_prefactor": 13.8}, {"step": "Zr(cyclo[CCHCHCHCH])* → Zr* + cyclo[CCHCHCHCH]*", "rev-vdW-DF2": [1.69, 2.29, -10.9, -6.7, -3.7], "r²SCAN+rVV10": [1.77, 2.48, -12.9, -8.3, -5.1], "optB88-vdW": [1.63, 2.25, -10.5, -6.3, -3.4], "RPBE": [1.57, 2.3, -10.9, -6.7, -3.8], "bonds_at_the_saddle": "Zr–C 3.70 Å", "log10_prefactor": 13.5}, {"step": "[Al(CH3)2Cl]2(g) → 2 Al(CH3)2Cl*", "times": "99/16", "rev-vdW-DF2": [-1.64, 0.0, 4.4, 2.6, 1.0], "r²SCAN+rVV10": [-1.8, 0.0, 4.7, 3.8, 2.2], "optB88-vdW": [-1.51, 0.0, 4.5, 3.0, 1.4], "RPBE": [-0.26, 0.0, -1.4, -3.3, -4.6]}, {"step": "Al(CH3)2Cl* → Al(CH3)Cl* + CH3*", "times": "99/8", "note": "Its lowest proposed path had no saddle. Any further barrier is the height of a pose on that path over the lowest one.", "rev-vdW-DF2": [-0.04, 0.0, 13.0, 13.1, 13.1], "r²SCAN+rVV10": [0.04, 0.04, 13.0, 13.1, 13.0], "optB88-vdW": [-0.05, 0.0, 13.0, 13.1, 13.1], "RPBE": [-0.2, 0.0, 13.0, 13.1, 13.1], "log10_prefactor": 13.1}, {"step": "Al(CH3)Cl* → Al(CH3)* + Cl*", "times": "21/4", "rev-vdW-DF2": [-0.05, 0.12, 11.5, 11.7, 11.9], "r²SCAN+rVV10": [-0.11, 0.16, 11.1, 11.4, 11.6], "optB88-vdW": [-0.01, 0.13, 11.5, 11.7, 11.9], "RPBE": [-0.1, 0.11, 11.7, 11.9, 12.0], "bonds_at_the_saddle": "Al–Cl 3.12 Å", "log10_prefactor": 12.8}, {"step": "Al(CH3)Cl* → AlCl* + CH3*", "times": "3", "rev-vdW-DF2": [0.43, 0.43, 8.0, 8.7, 9.2], "r²SCAN+rVV10": [0.41, 0.41, 8.1, 8.8, 9.3], "optB88-vdW": [0.43, 0.43, 7.9, 8.6, 9.1], "RPBE": [0.32, 0.41, 7.9, 8.7, 9.2], "bonds_at_the_saddle": "Al–C 2.50 Å", "log10_prefactor": 12.5}, {"step": "AlCl* → Al* + Cl*", "times": "3", "rev-vdW-DF2": [-0.34, 0.27, 9.5, 10.0, 10.3], "r²SCAN+rVV10": [-0.29, 0.42, 7.9, 8.7, 9.2], "optB88-vdW": [-0.33, 0.27, 9.5, 10.0, 10.3], "RPBE": [-0.24, 0.37, 8.5, 9.1, 9.6], "bonds_at_the_saddle": "Al–Cl 2.81 Å", "log10_prefactor": 12.4}, {"step": "Al(CH3)Cl* + Cl* → Al(CH3)Cl2*", "times": "33/8", "rev-vdW-DF2": [0.0, 0.13, 11.2, 11.4, 11.6], "r²SCAN+rVV10": [-0.01, 0.15, 10.9, 11.2, 11.4], "optB88-vdW": [-0.04, 0.1, 11.5, 11.7, 11.8], "RPBE": [0.07, 0.18, 10.6, 10.9, 11.2], "bonds_at_the_saddle": "Al–Cl 3.16 Å", "log10_prefactor": 12.5}, {"step": "Al(CH3)Cl2* → AlCl2* + CH3*", "times": "33/8", "rev-vdW-DF2": [0.34, 0.34, 8.9, 9.5, 9.9], "r²SCAN+rVV10": [0.4, 0.4, 9.1, 9.6, 10.0], "optB88-vdW": [0.34, 0.34, 8.7, 9.3, 9.7], "RPBE": [0.23, 0.34, 8.6, 9.3, 9.7], "bonds_at_the_saddle": "Al–C 2.47 Å", "log10_prefactor": 12.4}, {"step": "AlCl2* + Cl* → AlCl3*", "times": "33/8", "rev-vdW-DF2": [0.02, 0.16, 10.7, 11.0, 11.2], "r²SCAN+rVV10": [-0.03, 0.16, 10.6, 10.9, 11.1], "optB88-vdW": [-0.02, 0.15, 10.8, 11.1, 11.3], "RPBE": [0.08, 0.23, 9.9, 10.3, 10.6], "bonds_at_the_saddle": "Al–Cl 2.97 Å", "log10_prefactor": 12.4}, {"step": "AlCl3* → AlCl3(g)", "times": "33/8", "rev-vdW-DF2": [2.21, 2.21, -6.4, -2.5, 0.3], "r²SCAN+rVV10": [2.31, 2.31, -7.4, -3.3, -0.4], "optB88-vdW": [2.2, 2.2, -6.2, -2.3, 0.4], "RPBE": [1.38, 1.38, 2.5, 4.9, 6.5], "log10_prefactor": 17.0}, {"step": "CH3* → CH2* + H*", "times": "57/4", "values": "as above"}, {"step": "CH2* → CH* + H*", "times": "57/4", "values": "as above"}, {"step": "2 CH* → C2H2*", "times": "57/10", "values": "as above"}, {"step": "C2H2* → CHC* + H*", "times": "57/10", "values": "as above"}, {"step": "CHC* + CH* → CHCHC*", "times": "57/20", "values": "as above"}, {"step": "CHCHC* + CHC* → CCHCHCHC*", "times": "57/20", "values": "as above"}, {"step": "CCHCHCHC* → cyclo[CCCHCHCH]*", "times": "57/20", "values": "as above"}, {"step": "cyclo[CCCHCHCH]* + H* → cyclo[CCHCHCHCH]*", "times": "17/4", "rev-vdW-DF2": [0.02, 1.0, 2.6, 4.5, 5.8], "r²SCAN+rVV10": [0.03, 0.97, 2.9, 4.7, 6.0], "optB88-vdW": [-0.04, 1.03, 2.3, 4.2, 5.6], "RPBE": [-0.32, 0.94, 3.1, 4.9, 6.2], "bonds_at_the_saddle": "C–H 1.59 Å", "log10_prefactor": 13.2}, {"step": "cyclo[CCHCHCHCH]* + H* → (Cp)*", "times": "21/4", "rev-vdW-DF2": [-0.28, 0.95, 3.2, 4.9, 6.1], "r²SCAN+rVV10": [-0.3, 0.99, 2.8, 4.5, 5.8], "optB88-vdW": [-0.25, 1.07, 1.9, 3.8, 5.2], "RPBE": [-0.3, 1.12, 1.4, 3.4, 4.9], "bonds_at_the_saddle": "C–H 1.67 Å", "log10_prefactor": 13.2}, {"step": "Al(CH3)* + (Cp)* → Al(CH3)(Cp)*", "times": "21/4", "note": "Its lowest proposed path had no saddle. Any further barrier is the height of a pose on that path over the lowest one.", "rev-vdW-DF2": [0.25, 0.25, 9.6, 10.1, 10.5], "r²SCAN+rVV10": [0.31, 0.31, 8.9, 9.5, 10.0], "optB88-vdW": [0.24, 0.24, 9.7, 10.2, 10.6], "RPBE": [0.41, 0.41, 7.9, 8.7, 9.3], "log10_prefactor": 12.3}, {"step": "Al(CH3)(Cp)* + CH3* → Al(CH3)2(Cp)*", "times": "21/4", "rev-vdW-DF2": [0.05, 0.05, 10.5, 10.6, 10.7], "r²SCAN+rVV10": [-0.04, 0.0, 11.4, 11.3, 11.3], "optB88-vdW": [0.08, 0.08, 10.2, 10.4, 10.5], "RPBE": [0.28, 0.28, 8.2, 8.7, 9.0], "bonds_at_the_saddle": "Al–C 2.35 Å", "log10_prefactor": 11.1}, {"step": "Al(CH3)2(Cp)* → Al(CH3)2Cp(g)", "times": "21/4", "rev-vdW-DF2": [1.44, 1.44, 4.2, 6.7, 8.5], "r²SCAN+rVV10": [1.59, 1.59, 2.7, 5.5, 7.4], "optB88-vdW": [1.38, 1.38, 4.9, 7.3, 9.0], "RPBE": [0.12, 0.12, 13.0, 13.1, 13.1], "log10_prefactor": 19.4}, {"step": "2 H* → H2*", "times": "257/20", "values": "as above"}, {"step": "H2* → H2(g)", "times": "257/20", "values": "as above"}, {"step": "Zr* → Zr(s)", "reaction_energy_eV": {"rev-vdW-DF2": -0.55, "r²SCAN+rVV10": -0.43, "optB88-vdW": -0.56, "RPBE": -0.34}}, {"step": "1/3 Zr(s) + Al* → 1/3 ZrAl3(s)", "times": "3", "reaction_energy_eV": {"rev-vdW-DF2": -0.68, "r²SCAN+rVV10": -0.76, "optB88-vdW": -0.66, "RPBE": -0.64}}]}]}, "competing_reactions": {"fastest_steps_of_each_reactant_and_ligand": {"Zr(CH3)2Cp2*": [{"step": "Zr(CH3)2Cp2* → Zr(CH3)2Cp2(g)", "rev-vdW-DF2": [0.76, 0.76, 11.0, 12.2, 13.0], "r²SCAN+rVV10": [0.85, 0.85, 9.9, 11.3, 12.3], "optB88-vdW": [0.83, 0.83, 10.2, 11.5, 12.4], "RPBE": [-0.2, 0.0, 13.0, 13.1, 13.1], "log10_prefactor": 18.8}, {"step": "Zr(CH3)2Cp2* → Zr(CH3)Cp2* + CH3*", "values": "as above"}, {"step": "Zr(CH3)2Cp2* → Zr(cyclo[CCHCHCHCH])(CH3)2(Cp)* + H*", "rev-vdW-DF2": [-0.36, 0.75, 6.2, 7.3, 8.1], "r²SCAN+rVV10": [-0.34, 0.85, 5.2, 6.5, 7.4], "optB88-vdW": [-0.39, 0.8, 5.7, 6.9, 7.7], "RPBE": [-0.06, 1.13, 2.2, 4.0, 5.3], "bonds_at_the_saddle": "C–H 1.42 Å", "log10_prefactor": 13.9}], "Al(CH3)2Cl*": [{"step": "Al(CH3)2Cl* → Al(CH3)Cl* + CH3*", "values": "as above"}, {"step": "Al(CH3)2Cl* → Al(CH3)2* + Cl*", "rev-vdW-DF2": [0.02, 0.11, 11.6, 11.8, 11.9], "r²SCAN+rVV10": [0.04, 0.15, 11.2, 11.5, 11.6], "optB88-vdW": [0.05, 0.12, 11.5, 11.7, 11.9], "RPBE": [-0.06, 0.08, 11.8, 12.0, 12.1], "bonds_at_the_saddle": "Al–Cl 3.08 Å", "log10_prefactor": 12.7}, {"step": "Al(CH3)2Cl* → Al(CH3)2Cl(g)", "rev-vdW-DF2": [1.46, 1.46, 3.0, 5.5, 7.3], "r²SCAN+rVV10": [1.62, 1.62, 1.3, 4.1, 6.1], "optB88-vdW": [1.42, 1.42, 3.4, 5.8, 7.6], "RPBE": [0.6, 0.6, 12.1, 13.1, 13.1], "log10_prefactor": 18.3}], "H2*": [{"step": "H2* → H2(g)", "values": "as above"}, {"step": "H2* → 2 H*", "note": "Its top is the highest of several saddles.", "rev-vdW-DF2": [-0.5, 0.49, 5.4, 6.1, 6.6], "r²SCAN+rVV10": [-0.6, 0.51, 5.2, 6.0, 6.5], "optB88-vdW": [-0.48, 0.59, 4.4, 5.3, 5.9], "RPBE": [-0.38, 0.65, 3.7, 4.7, 5.4], "bonds_at_the_saddle": "H–H 1.08 Å", "log10_prefactor": 10.4}], "CH3*": [{"step": "CH3* → CH2* + H*", "values": "as above"}, {"step": "CH3* → CH3(g)", "rev-vdW-DF2": [2.19, 2.19, -6.6, -2.8, -0.2], "r²SCAN+rVV10": [2.03, 2.03, -5.0, -1.5, 1.0], "optB88-vdW": [2.19, 2.19, -6.7, -2.8, -0.2], "RPBE": [1.84, 1.84, -3.0, 0.2, 2.4], "log10_prefactor": 16.4}], "(Cp)*": [{"step": "(Cp)* → cyclo[CCHCHCHCH]* + H*", "values": "as above"}]}, "the_precursor_alone": {"about": "One dose and purge of the precursor on the clean face at 400 °C, in rev-vdW-DF2's simulation.", "gases_given_off_less_taken_up_per_nm2": {"H2(g)": 3.7, "Zr(CH3)2Cp2(g)": -0.82}, "left_on_each_nm2": {"C*": 0.93, "Zr(cyclo[CCHCHCHCH])*": 0.5, "C2*": 0.43, "cyclo[CCCHCHCH]*": 0.4, "CCHCHCC*": 0.37, "Zr(Cp)*": 0.32}, "one_of_its_routes": "Zr(CH3)2Cp2(g) → Zr(Cp)* + cyclo[CCCHCHCH]* + 4 H2(g) + 2 C*", "steps": [{"step": "Zr(CH3)2Cp2(g) → Zr(CH3)2Cp2*", "values": "as above"}, {"step": "Zr(CH3)2Cp2* → Zr(CH3)Cp2* + CH3*", "values": "as above"}, {"step": "Zr(CH3)Cp2* → ZrCp2* + CH3*", "values": "as above"}, {"step": "ZrCp2* → Zr(Cp)* + (Cp)*", "values": "as above"}, {"step": "(Cp)* → cyclo[CCHCHCHCH]* + H*", "values": "as above"}, {"step": "cyclo[CCHCHCHCH]* → cyclo[CCCHCHCH]* + H*", "values": "as above"}, {"step": "CH3* → CH2* + H*", "times": "2", "values": "as above"}, {"step": "CH2* → CH* + H*", "times": "2", "values": "as above"}, {"step": "CH* → C* + H*", "times": "2", "rev-vdW-DF2": [0.66, 1.62, -3.1, -0.2, 1.7], "r²SCAN+rVV10": [0.78, 1.88, -5.8, -2.5, -0.2], "optB88-vdW": [0.62, 1.62, -3.0, -0.2, 1.8], "RPBE": [0.76, 1.75, -4.4, -1.4, 0.8], "bonds_at_the_saddle": "C–H 1.59 Å", "log10_prefactor": 14.0}, {"step": "2 H* → H2*", "times": "4", "values": "as above"}, {"step": "H2* → H2(g)", "times": "4", "values": "as above"}]}, "by_thermodynamics": {"about": "Each reactant's most favourable overall reaction by itself or with the film, whatever its rate, among the calculated solids and this network's gases, by rev-vdW-DF2's free energy at 300 °C.", "Zr(CH3)2Cp2": {"reaction": "44/13 ZrAl3(s) + Zr(CH3)2Cp2(g) → 33/13 Al4C3(s) + 57/13 ZrC(s) + 8 H2(g)", "electronic energy, and free energy at 200, 300 and 400 °C with each gas at 1 bar, in eV": {"rev-vdW-DF2": [-3.85, -8.98, -9.66, -10.37], "r²SCAN+rVV10": [-4.11, -9.24, -9.92, -10.63], "optB88-vdW": [-5.34, -10.47, -11.15, -11.86], "RPBE": [0.51, -4.62, -5.3, -6.01]}, "agreement": "The functionals agree on the sign at 300 °C, where they differ by up to 5.85 eV, or 65% of its mean size."}, "Al(CH3)2Cl": {"reaction": "6/13 ZrAl3(s) + Al(CH3)2Cl(g) → 0.5128 Al4C3(s) + 1/3 AlCl3(s) + 6/13 ZrC(s) + 3 H2(g)", "electronic energy, and free energy at 200, 300 and 400 °C with each gas at 1 bar, in eV": {"rev-vdW-DF2": [-0.19, -1.27, -1.38, -1.51], "r²SCAN+rVV10": [-0.2, -1.28, -1.39, -1.52], "optB88-vdW": [-0.44, -1.51, -1.63, -1.75], "RPBE": [1.14, 0.07, -0.05, -0.17]}, "agreement": "The functionals agree on the sign at 300 °C, where they differ by up to 1.58 eV, or 142% of its mean size."}, "H2": "none"}, "decomposition_in_the_gas": {"method": "Single points in Gaussian bases in our DFT code, on PBE0-D3(BJ) structures, for the single steps that a search with the learned potential OrbMol-v2 found likeliest. Saddles have transition-state theory's rates, and bonds that break without one a ceiling, from rejoining at every collision. The rates are for 10 Pa of the vapour in 100 Pa of N2, and are forward ones alone, so less is lost where the products rejoin. Surfaces, chains and routes of several steps aren't counted, and can be far faster. Against 5 measured rates of silanes' and aluminium alkyls' eliminations at high pressure, the rates were off by a mean factor of 18.1 in ωB97M-V, 19.8 in PBE0-D3(BJ) and 86.0 in r²SCAN-D4. As free-energy barriers, in ωB97M-V, 8 differences between them of over 0.2 eV (0.68 on average) were 29% off, and 100% had the right sign. So ωB97M-V missed our pass mark (tenfold, with differences under 50% off and 85% right in sign). No transition metal's rate was checked, nor the slowing at low pressure. These rates aren't in the simulation.", "Zr(CH3)2Cp2": {"fastest_at_400_°C": "Zr(CH3)2Cp2 → Zr(CH2)Cp2 + CH4", "doubts": ["Some of these results are doubtful; see the notes after them."], "log10 of the calculated channels' forward rate per second at 200, 300 and 400 °C": {"ωB97M-V": [-6.9, -3.5, -1.0], "PBE0-D3(BJ)": [-4.8, -1.8, 0.4], "r²SCAN-D4": [-4.4, -1.5, 0.7], "ωB97M(2)": [-5.5, -2.4, -0.2]}, "notes_on_the_results": {"doubts": ["The total lacks Zr(CH3)2Cp2 → ZrCp2 + C2H6, which has no rate but may be faster."]}}, "Al(CH3)2Cl": {"fastest_at_400_°C": "Al(CH3)2Cl → Al(CH3)Cl + CH3", "doubts": ["Some of these results are doubtful; see the notes after them."], "log10 of a ceiling on the calculated channels' forward rate per second at 200, 300 and 400 °C": {"ωB97M-V": [-21.8, -14.8, -9.9], "PBE0-D3(BJ)": [-19.4, -12.7, -8.2], "r²SCAN-D4": [-18.0, -11.5, -7.2], "ωB97M(2)": [-21.3, -14.4, -9.6], "CCSD(T)": [-20.6, -13.8, -9.1]}, "notes_on_the_results": {"doubts": ["The splitting of Al2(CH3)4Cl2 isn't counted as decomposition. In ωB97M-V, 0.942% of the formula units in 10 Pa are single Al(CH3)2Cl at 100 °C, and 100% at 400 °C. The total lacks their reactions with each other, and the oligomers' own channels."]}}, "H2": {"fastest_at_400_°C": "H2 → 2 H", "log10 of a ceiling on the calculated channels' forward rate per second at 200, 300 and 400 °C": {"ωB97M-V": [-39.8, -31.6, -25.8], "PBE0-D3(BJ)": [-38.0, -30.1, -24.5], "r²SCAN-D4": [-39.4, -31.3, -25.6], "ωB97M(2)": [-39.8, -31.6, -25.8], "CCSD(T)": [-40.2, -31.9, -26.1]}}}}, "simulated_growth": {"about": "Simulated every 25 °C. Growth is the metal's atoms a nm² in the last cycle, and counts from 0.15. It's unlimited, as in chemical vapour deposition, if it's over 30 or if a dose of the precursor by itself still deposits over a quarter as much after 200 to 1,900 s of it, on the shared steps, which lack any traps or routes that this cycle's add. That deposit may then still be changing, by tenfold or more. What one reactant deposits otherwise is named at about that share, and etching is a net loss of the metal. Such rates assume an endless supply of gas. Self-limited growth needn't be saturated, since the cycle may clear the residues that stop a reactant by itself. A window is where growth is self-limited, the metal's share of the deposit is within 9 at.% of the film's, the precursor doesn't go on depositing with its residues, and no foreign solid is named. One is named only if it's favoured at the end of every dose (in unlimited growth, of the precursor's), among the elements and the incomplete set of compounds, nearly all binary, that were calculated. The face also has to hold over one atom a nm² of each of its foreign elements, even if only in whole ligands, so a solid may be favoured within a window too. Of several, the one that gains most for each of its atoms is named, though another may be more stable. All four functionals put every checked deposition from a halide, a carbonyl or RuO4 too far uphill, by about half of its enthalpy's mean size, so a lack of growth, or etching, may be false even where they agree.", "doubt": "The precursor's carbon has no sink in the model's main runs, so any that stays shuts the face, and limits the growth by assumption. A lack of deposition by the precursor alone, or a window's upper end, is therefore no sign that it's stable. In the other limit, if its carbon can also become graphite with no barrier, which may be too easy, the precursor alone first goes on depositing at 500 °C in rev-vdW-DF2. Only bare C atoms and chains become graphite, so any other fragments can jam the face, and delay that by over 100 K. Up to 400 °C the film is etched as ZrCl4 in only some functionals (375 to 400 °C in rev-vdW-DF2; 275 to 400 °C in optB88-vdW; 275 to 300 °C in RPBE), so that may be their error.", "rev-vdW-DF2": {"outcomes": {"50 to 125 °C": "no growth of ZrAl3, with solid ZrC favoured", "150 to 200 °C": "no growth of ZrAl3, with solid C favoured", "225 to 325 °C": "no growth of ZrAl3, with solid ZrC favoured", "350 to 425 °C": "etching, with solid ZrC favoured", "450 to 525 °C": "etching, with solid ZrC favoured; a dose converts or removes nearly all of the main solid within reach, so the amounts may depend on that assumed depth", "550 to 650 °C": "etching; a dose converts or removes nearly all of the main solid within reach, so the amounts may depend on that assumed depth"}, "°C": [100, 150, 200, 250, 300, 350, 400], "Zr in a cycle": [0, 0, 0, 0, -0.047, -0.17, -0.57], "Al in a cycle": [0, 0, 0, 0, -0.14, -0.5, -1.7], "Zr from the precursor alone, with no sink for its carbon": [0, 0, 0, 0, 0, 0, 0], "Zr from the precursor alone, if its residues can form solids, and its carbon graphite, with no barrier": [0, 0, 0, 0, 0, 0, 0], "C left in broken ligands by its first dose": [1.0, 3.5, 5.2, 5.2, 5.5, 6.9, 8.2], "at_325_°C_where_the_cycles_give_no_growth": {"left_on_each_nm2": {"cyclo[CCCHCHCH]*": 2.1, "Cl*": 1.9, "C*": 0.24, "CCHCHCC*": 0.21}}}, "r²SCAN+rVV10": {"outcomes": {"50 °C": "no growth of ZrAl3", "75 to 150 °C": "no growth of ZrAl3, with solid ZrC favoured", "175 to 250 °C": "no growth of ZrAl3, with solid C favoured", "275 to 325 °C": "no growth of ZrAl3, with solid C favoured; the co-reactant by itself, from the clean face, goes on depositing its own metal", "350 to 500 °C": "the cycles deposit an excess of the co-reactant's metal, with solid C favoured; the co-reactant by itself, from the clean face, goes on depositing its own metal", "525 to 600 °C": "the cycles deposit an excess of the co-reactant's metal, off the film's composition, with solid C favoured; the co-reactant by itself, from the clean face, goes on depositing its own metal", "625 to 650 °C": "the cycles deposit an excess of the co-reactant's metal, off the film's composition; the co-reactant by itself, from the clean face, goes on depositing its own metal"}, "°C": [100, 150, 200, 250, 300, 350, 400], "Zr in a cycle": [0, 0, 0, 0, 0, 0, 0], "Al in a cycle": [0, 0, 0, 0, 0, 3.5, 43], "Zr from the precursor alone, with no sink for its carbon": [0, 0, 0, 0, 0, 0, 0], "Zr from the precursor alone, if its residues can form solids, and its carbon graphite, with no barrier": [0, 0, 0, 0, 0, 0, 0], "atoms from Al(CH3)2Cl alone, in one dose after a long exposure of the clean face": [0, 0, 0, 0, 1.3, 25, 320], "C left in broken ligands by its first dose": [0.16, 4.3, 5.9, 6.2, 6.3, 6.7, 7.4], "at_325_°C_where_the_cycles_give_no_growth": {"left_on_each_nm2": {"Al*": 6.2, "Zr(Cp)*": 1.6, "Cl*": 1.1, "C2H2*": 0.38}, "most_limiting_step": "The face is still slowly filling with C, of which the doses remove less than they bring."}}, "optB88-vdW": {"outcomes": {"50 to 250 °C": "no growth of ZrAl3, with solid ZrC favoured", "275 to 350 °C": "etching, with solid ZrC favoured", "375 °C": "etching, with solid ZrC favoured; a dose converts or removes nearly all of the main solid within reach, so the amounts may depend on that assumed depth", "400 to 450 °C": "etching, with solid C favoured; a dose converts or removes nearly all of the main solid within reach, so the amounts may depend on that assumed depth", "475 to 550 °C": "etching, with solid ZrC favoured; a dose converts or removes nearly all of the main solid within reach, so the amounts may depend on that assumed depth", "575 to 650 °C": "etching; a dose converts or removes nearly all of the main solid within reach, so the amounts may depend on that assumed depth"}, "°C": [100, 150, 200, 250, 300, 350, 400], "Zr in a cycle": [0, 0, -0.0074, -0.11, -0.47, -1.4, -3.8], "Al in a cycle": [0, -0.0074, -0.022, -0.33, -1.4, -4.2, -11], "Zr from the precursor alone, with no sink for its carbon": [0, 0, 0, 0, 0, 0, 0], "Zr from the precursor alone, if its residues can form solids, and its carbon graphite, with no barrier": [0, 0, 0, 0, 0, 0, 0], "still_changing_in_the_last_cycle": "200 °C", "where_the_film_loses_almost_only_Al,_which_can't_last": "150 to 175 °C", "C left in broken ligands by its first dose": [0.1, 2.2, 5.0, 6.0, 6.3, 6.7, 8.0], "at_250_°C_where_the_cycles_give_no_growth": {"left_on_each_nm2": {"Cl*": 2.5, "cyclo[CCCHCHCH]*": 1.3, "Zr(Cp)*": 0.92, "CH2*": 0.57}}}, "RPBE": {"outcomes": {"50 to 150 °C": "no growth of ZrAl3", "175 to 250 °C": "no growth of ZrAl3, with solid ZrC favoured", "275 to 300 °C": "etching", "325 °C": "no growth of ZrAl3", "350 to 425 °C": "no growth of ZrAl3; the co-reactant by itself, from the clean face, goes on depositing its own metal", "450 to 500 °C": "the cycles deposit an excess of the co-reactant's metal; the co-reactant by itself, from the clean face, goes on depositing its own metal", "525 to 650 °C": "no growth of ZrAl3"}, "°C": [100, 150, 200, 250, 300, 350, 400], "Zr in a cycle": [0, 0, -0.054, -0.14, -0.32, 0, 0], "Al in a cycle": [0, -0.025, -0.16, -0.41, -0.96, -0.0071, 0], "Zr from the precursor alone, with no sink for its carbon": [0, 0, 0, 0, 0, 0, 0], "Zr from the precursor alone, if its residues can form solids, and its carbon graphite, with no barrier": [0, 0, 0, 0, 0, 0, 0], "atoms from Al(CH3)2Cl alone, in one dose after a long exposure of the clean face": [0, 0, -0.029, 0, 0, 35, 220], "still_changing_in_the_last_cycle": "175 °C", "where_the_film_loses_almost_only_Al,_which_can't_last": "125 to 150 °C", "C left in broken ligands by its first dose": [0, 0, 0, 0, 0, 0, 0], "at_400_°C_where_the_cycles_give_no_growth": {"left_on_each_nm2": {"Al*": 2.4}}}, "rev-vdW-DF2, if every adsorbate crowds every other": {"50 °C": "no growth of ZrAl3, with solid ZrH2 favoured", "75 to 250 °C": "no growth of ZrAl3, with solid ZrC favoured", "275 to 425 °C": "no growth of ZrAl3, with solid C favoured", "450 °C": "no growth of ZrAl3, with solid ZrC favoured", "475 to 525 °C": "self-limited growth, with solid ZrC favoured", "550 to 650 °C": "etching; a dose converts or removes nearly all of the main solid within reach, so the amounts may depend on that assumed depth"}, "rev-vdW-DF2, if a metal atom can join or leave the film with one halogen, as at a kink": {"50 to 125 °C": "no growth of ZrAl3, with solid ZrC favoured", "150 to 225 °C": "no growth of ZrAl3, with solid C favoured", "250 °C": "no growth of ZrAl3, with solid ZrC favoured", "275 to 350 °C": "etching, with solid ZrC favoured", "375 °C": "etching, with solid ZrC favoured; a dose converts or removes nearly all of the main solid within reach, so the amounts may depend on that assumed depth", "400 to 525 °C": "etching, with solid C favoured; a dose converts or removes nearly all of the main solid within reach, so the amounts may depend on that assumed depth", "550 to 650 °C": "etching; a dose converts or removes nearly all of the main solid within reach, so the amounts may depend on that assumed depth"}}, "one_simulated_cycle": {"about": "Cycle 29 of rev-vdW-DF2's simulation at 400 °C, on each nm². Only the largest amounts are given.", "doses": [{"dose": "Zr(CH3)2Cp2", "gases_given_off_less_taken_up": {"H2(g)": 0.32, "AlCl(g)": 0.07, "Zr(CH3)2Cp2(g)": -0.036}, "left_after_its_purge": {"C*": 1.1, "Cl*": 0.95, "CCHCHCC*": 0.77, "C2*": 0.72, "cyclo[CCCHCHCH]*": 0.69, "Zr(cyclo[CCHCHCHCH])*": 0.064}, "change_in_solids": {"ZrAl2(s)": 0.072, "ZrAl3(s)": -0.071}}, {"dose": "Al(CH3)2Cl", "gases_given_off_less_taken_up": {"Al(CH3)2Cl(g)": -730000, "Al(CH3)3(g)": 370000, "Al(CH3)Cl2(g)": 370000, "[Al(CH3)2Cl]2(g)": -200, "AlCl3(g)": 160, "CH3(g)": 38, "AlH(CH3)2(g)": 36}, "left_after_its_purge": {"CCHCHCC*": 1.5, "cyclo[CCCHCHCH]*": 1.4, "Cl*": 1.4, "C*": 0.6, "C2*": 0.36, "CHCHC*": 0.18}, "change_in_solids": {"ZrAl2(s)": -1.3, "ZrAl3(s)": 0.78, "Zr2Al3(s)": -0.024}}, {"dose": "H2", "gases_given_off_less_taken_up": {"H2(g)": -1.7, "AlCp(g)": 1.1, "C2H2(g)": 0.46, "AlCl(g)": 0.24, "C2H4(g)": 0.054, "CpH(g)": 0.04, "ZrCl4(g)": 0.018}, "left_after_its_purge": {"Cl*": 1.0, "C*": 1.0, "cyclo[CCCHCHCH]*": 0.81, "CCHCHCC*": 0.69, "C2*": 0.53, "Al*": 0.058}, "change_in_solids": {"ZrAl3(s)": -1.3, "ZrAl2(s)": 1.2, "Zr2Al3(s)": 0.025}}]}, "simulated_window_up_to_400_°C": {"rev-vdW-DF2": "none", "r²SCAN+rVV10": "none", "optB88-vdW": "none", "RPBE": "none", "agreement": "No functional has one.", "rev-vdW-DF2, if every adsorbate crowds every other": "none", "rev-vdW-DF2, if a metal atom can join or leave the film with one halogen, as at a kink": "none"}}